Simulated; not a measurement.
{"step": "Al–O + HF → Al–F + H–O", "site": "one of the stack's own Al–O bonds", "place": "0.4 Å into the amorphous Al₂O₃ from interface 1, SnO(001) under amorphous Al₂O₃", "stack": "amorphous Al₂O₃ on SnO(001)", "series": ["the reactions of one bond (at Al124–O217, one of the stack's own Al–O bonds) in a stack of amorphous Al₂O₃ on SnO(001), by the reagent"], "model": "The clean cell has 221 atoms and is 10.7 × 10.7 Å in the plane. It repeats 15 Å of SnO and 13 Å of amorphous Al₂O₃, with no vacuum. The periodic stack has 15 Å of SnO(001), at its own lattice, and 13 Å of amorphous Al₂O₃, with two abrupt interfaces and no hydrogen. The glass was melted and quenched between the crystal's faces, with springs to keep the crystal whole, on the learned potential NEP89, and then annealed on the learned potential PET-MAD, while a restraint kept the layers from polarising along the normal. This one was chosen from 8 that r²SCAN+rVV10 relaxed, by their energies, gaps, built-in fields and odd coordinations. r²SCAN+rVV10 aged it by keeping whichever of 350 local disturbances lowered it, and relaxed its atoms and its period. Every Sn keeps its four O neighbours, and the outer ones' lone pairs face the glass. Three of those bond to Al, at 2.65 to 2.96 Å, and no other bond crosses. The disorder of so small a cell leaves a built-in field of about 0.2 V/nm in the SnO, in r²SCAN+rVV10. It is one model of many possible local structures.", "method": "Plane-wave PAW DFT in our DFT code, with waves that fade out about a cutoff of 510 eV and end at 561, the one k-point (¼, ¼, ¼) and 0.01 eV of Gaussian smearing. A model of springs sketched routes for this step, with its possible partners and the sides from which they meet. PET-MAD and another learned potential followed those, and proposed 3 routes. The meta-GGA r²SCAN took a single point at each one's top, and relaxed the ends of each, with all atoms free in a fixed lattice. It ran a climbing-image nudged elastic band of five inner images on 1 of them. That path dipped under an end, so it was run again from the dip. The screened hybrid HSE06 then relaxed that route's ends and band again. The values in the double range-separated hybrid HISS are single points on HSE06's structures. The values in the GGA RPBE are single points on r²SCAN's structures. In this stack r²SCAN has rVV10 and HSE06 has D3(BJ), and the others have no dispersion. The periodic images of each stage's fitted dipole are removed by this study's own model of layered dielectrics. Every functional's start, top and end were solved with a search for lower electronic states. This is one step at one site of one model, and another mechanism can be lower. The energies have no vibrations, tunnelling or temperature.", "known_errors": "Against 10 measured activation energies of H₂'s reaction with dangling bonds and of the H's loss, with zero-point terms, HSE06 was 0.35 eV off on average (16% of their size). That missed our marks, but beat predicting no change between like cases. The others' mean misses were: HISS 0.36 eV (17%), r²SCAN 0.39 eV (18%). At the Si and Ge of a channel, its barriers counted from H₂ in the gas were on average 0.33 eV too low (21%), and its energies to free an H atom 0.48 eV too high (18%). Some of the measured barriers count from H₂ dissolved in the oxide, which could move that first error by 0.1 eV (6%) either way. Those are all in Si, SiGe, SiC or SiO₂, and no other material's, passivant's or step's energy was checked. In 162 cases drawn at random, a wider search from another seed found a top over 0.1 eV lower in r²SCAN for 11, by up to 1.05 eV (65% of its barrier). In 124 cases, VASP's r²SCAN barrier on the same structures differed by 0.01 eV on average (0.9%).", "notes": ["In HSE06 and r²SCAN the step between the relaxed ends differs from its name, as O199–H223 also breaks.", "In HSE06 and r²SCAN the program warned that an end may lie above its minimum, which would make the barrier from it too low.", "In HSE06 and r²SCAN an atom over 5 Å away moves by over 0.4 Å between the ends, so the energies may include a change in the stack itself.", "In HSE06 the path passes a well of at least 0.86 eV, so it is more than one step, and only one of its tops was climbed.", "In HSE06 the path dips at least 0.86 eV under its start on that side of the top, so the barrier from that dip is higher.", "In r²SCAN the path passes a well of at least 0.82 eV, so it is more than one step, and only one of its tops was climbed.", "In r²SCAN the path dips at least 0.82 eV under its start on that side of the top, so the barrier from that dip is higher.", "The two paths differ in whether Sn42–Al124 changes, so some of the functionals' spread may come from that.", "HSE06's band came to another top than r²SCAN's, with an atom over 0.7 Å away. So their barriers differ by the route as well as by the functional, and the top's vibrations aren't those of HSE06's."], "conventions": "The reaction energy is the end's less the start's. Each is this route's own local minimum, with the reactants or the products side by side, and their lowest form can lie well under it. Atoms keep their numbers in the clean stack, but for added ones and the site's own H, which follow those, and z runs across the layers. Each near atom is given in one periodic image, so a bond may cross the cell's edge. An IAO charge is an atom's charge in our DFT code's intrinsic atomic orbitals.", "bonds_in_HSE06": {"broken": ["Sn42–Al124", "Al124–O217", "O199–H223", "F222–H223"], "formed": ["Al124–F222", "O217–H223"]}, "barrier_eV": {"HSE06": 0.11, "HISS": 0.14, "r²SCAN": 0.58, "RPBE": 0.45}, "reverse_barrier_eV": {"HSE06": 1.16, "HISS": 1.15, "r²SCAN": 1.49, "RPBE": 0.99}, "reaction_energy_eV": {"HSE06": -1.05, "HISS": -1.01, "r²SCAN": -0.91, "RPBE": -0.55}, "eV over the neutral site alone and HF in the gas": {"start": {"HSE06": 0.03, "HISS": 0.25, "r²SCAN": -0.15, "RPBE": 1.04}, "top": {"HSE06": 0.14, "HISS": 0.39, "r²SCAN": 0.43, "RPBE": 1.49}, "end": {"HSE06": -1.03, "HISS": -0.76, "r²SCAN": -1.05, "RPBE": 0.5}}, "agreement_of_the_functionals": {"all_give_the_reaction_energy_one_sign": true}, "paths": {"HSE06": {"distance_along_it_angstrom": [0.0, 4.28, 9.22, 15.27, 22.02, 25.98, 33.48], "uncorrected_energy_eV": [0.0, -0.86, 0.16, -0.42, -0.21, -0.38, -1.03], "lengths_angstrom": {"Sn42–Al124": [2.72, 2.65, 3.46, 3.78, 3.66, 3.62, 3.51], "Al124–O217": [1.95, 1.87, 1.86, 1.85, 1.97, 2.83, 2.7], "Al124–F222": [3.11, 1.89, 1.67, 1.66, 1.69, 1.67, 1.67], "O199–H223": [1.31, 0.97, 0.98, 1.0, 2.26, 3.43, 3.3], "O217–H223": [3.13, 3.81, 2.86, 2.68, 2.5, 0.97, 0.98], "F222–H223": [1.03, 3.26, 2.61, 3.25, 2.7, 3.9, 2.81]}}, "r²SCAN": {"distance_along_it_angstrom": [0.0, 3.83, 7.28, 11.99, 15.38, 18.67, 23.73], "uncorrected_energy_eV": [0.0, -0.82, 0.56, 0.01, -0.43, -0.18, -0.92], "lengths_angstrom": {"Al124–O217": [1.95, 1.87, 1.95, 1.96, 3.23, 2.74, 2.96], "Al124–F222": [3.1, 1.86, 1.8, 1.72, 1.76, 1.64, 1.73], "O199–H223": [1.27, 0.97, 1.39, 2.59, 3.59, 3.44, 3.41], "O217–H223": [3.09, 3.77, 2.45, 2.25, 1.0, 0.97, 0.98], "F222–H223": [1.06, 3.25, 2.21, 2.79, 5.13, 3.23, 2.58]}}}, "hydrogen's_vibrations_in_r²SCAN": {"moving_atoms_with_all_others_held": ["H223"], "harmonic_modes_per_cm": {"start": [1146, 1271, 1725], "top": ["797i", 1012, 1130], "end": [419, 883, 3249]}, "zero_point_energy_to_add_eV": {"barrier": {"H": -0.124, "D": -0.088}, "reverse_barrier": {"H": -0.149, "D": -0.106}, "reaction_energy": {"H": 0.025, "D": 0.018}}}, "rates": {"about": "Estimates as (kT/h) exp(−barrier/kT), with any zero-point term above, and with no entropy or tunnelling. They are for atoms that already lie as at that end, so the supply of a reactant isn't in them. A barrier under 0.15 eV has none, nor has a path with no top between its ends, or an end that is held or that lies over a dip. The isotope ratio is from the harmonic partition functions of the modes above. An error of 0.1 eV is a factor of 18 at 125 °C, and of 6 at 400 °C.", "reverse at 125 °C": {"log10_per_second": {"HSE06": 0.1, "HISS": 0.2, "r²SCAN": -4.1, "RPBE": 2.3}, "rate_over_that_with_D_for_every_moving_H": 4.1}, "reverse at 400 °C": {"log10_per_second": {"HSE06": 5.6, "HISS": 5.7, "r²SCAN": 3.1, "RPBE": 6.9}, "rate_over_that_with_D_for_every_moving_H": 2.5}}, "electrons_in_HSE06": {"gap of SnO, eV": 0.24, "start": {"iao_charges": {"F222": -0.5, "H223": 0.42, "Al124": 1.04, "O217": -0.94}}, "top": {"iao_charges": {"F222": -0.55, "H223": 0.39, "Al124": 1.38, "O217": -0.93}}, "end": {"iao_charges": {"F222": -0.56, "H223": 0.35, "Al124": 1.39, "O217": -0.81}}}, "ends_in_HSE06": {"start": [{"atom": "F222", "bonds_angstrom": {"H223": 1.025}}, {"atom": "H223", "bonds_angstrom": {"F222": 1.025, "O199": 1.306}, "bond_angles_degrees": [165.0]}, {"atom": "Al124", "bonds_angstrom": {"O166": 1.844, "O215": 1.902, "O217": 1.948, "O199": 1.956, "Sn42": 2.72}}, {"atom": "O217", "bonds_angstrom": {"Al143": 1.776, "Al134": 1.833, "Al124": 1.948}, "bond_angles_degrees": [89.0, 92.6, 93.1]}], "end": [{"atom": "F222", "bonds_angstrom": {"Al124": 1.669}}, {"atom": "H223", "bonds_angstrom": {"O217": 0.981}}, {"atom": "Al124", "bonds_angstrom": {"F222": 1.669, "O215": 1.796, "O166": 1.804, "O199": 1.818}, "bond_angles_degrees": [86.5, 102.6, 108.1, 109.7, 119.0, 132.1]}, {"atom": "O217", "bonds_angstrom": {"H223": 0.981, "Al143": 1.781, "Al134": 1.817}, "bond_angles_degrees": [93.9, 128.9, 136.4]}]}, "near_atoms_in_HSE06_angstrom": {"start": {"H223": [-0.61, 0.89, -0.39], "O199": [-1.04, 0.43, 0.75], "Al134": [-1.23, -1.32, 1.2], "Al136": [-0.74, 1.94, 1.66], "F222": [-0.46, 1.43, -1.25], "Sn47": [-0.5, -1.31, -2.08], "O217": [-2.8, -1.24, 0.27], "Al124": [-2.95, 0.69, 0.47], "O179": [0.47, 2.98, 1.09], "O174": [0.0, -2.36, 1.65], "Sn46": [2.12, 1.46, -1.98], "O215": [-2.51, 2.35, 1.29], "O68": [0.86, 0.11, -3.2], "O219": [-2.31, -1.1, 2.7], "O81": [-1.86, 0.05, -3.19], "Al143": [-3.78, -1.44, 1.73], "O90": [0.74, 2.85, -3.1], "O166": [-4.39, 0.23, 1.53], "Sn40": [-0.52, 1.46, -4.28], "Sn48": [-0.67, 4.15, -1.96], "Sn42": [-3.22, 1.34, -2.16], "Al114": [-3.46, 3.46, 2.27], "Sn43": [4.8, -1.26, -1.98], "O196": [-2.05, -4.18, 1.96], "O82": [-2.01, 2.73, -3.14], "Sn41": [-3.32, -3.96, -1.97], "Al138": [-4.97, 1.02, 3.0], "O206": [-4.68, -2.85, 2.22], "O94": [-4.51, 0.05, -3.17], "Al104": [-3.63, -4.3, 2.52]}, "top, those over 0.1 Å from the start": {"H223": [0.0, 0.0, 0.0], "O199": [-0.34, 0.05, 0.92], "Al134": [-0.92, -1.61, 1.45], "Al136": [-0.38, 1.64, 1.75], "F222": [-2.28, 0.88, -0.92], "Sn47": [-0.77, -0.96, -2.33], "O217": [-2.44, -1.42, 0.47], "Al124": [-2.77, 0.41, 0.61], "O179": [0.71, 2.78, 1.15], "O174": [0.34, -2.62, 1.83], "Sn46": [1.64, 1.75, -2.17], "O215": [-2.19, 1.92, 1.48], "O68": [0.55, 0.46, -3.5], "O219": [-2.03, -1.34, 2.86], "O81": [-2.07, 0.26, -3.43], "Al143": [-3.49, -1.72, 1.89], "O90": [0.12, 3.09, -3.18], "O166": [-4.19, -0.09, 1.63], "Sn40": [-1.05, 1.78, -4.45], "Sn48": [-1.18, 4.42, -2.07], "Sn42": [-4.07, 2.11, -2.1], "Al114": [-3.17, 3.13, 2.37], "Sn43": [4.51, -0.79, -2.12], "O196": [-1.79, -4.3, 2.05], "O82": [-2.61, 3.05, -3.28], "Sn41": [-3.66, -3.54, -2.12], "Al138": [-4.74, 0.74, 3.1], "O206": [-4.42, -3.12, 2.32], "O94": [-4.86, 0.63, -3.38], "Al104": [-3.37, -4.58, 2.61]}, "end, those over 0.1 Å from the start": {"H223": [-2.84, -2.69, -0.2], "O199": [-1.13, -0.1, 0.91], "Al134": [-1.08, -1.78, 1.5], "Al136": [-0.61, 1.42, 1.7], "F222": [-3.35, -0.01, -0.88], "Sn47": [-0.73, -0.63, -2.31], "O217": [-2.61, -2.25, 0.64], "Al124": [-2.85, 0.43, 0.65], "O179": [0.59, 2.49, 1.18], "O174": [0.17, -2.82, 1.85], "Sn46": [1.9, 1.99, -2.2], "O215": [-2.36, 2.01, 1.35], "O68": [0.62, 0.66, -3.45], "O219": [-2.17, -1.59, 2.95], "O81": [-2.07, 0.86, -3.33], "Al143": [-3.64, -1.92, 2.05], "O90": [0.51, 3.34, -3.26], "O166": [-4.15, -0.26, 1.7], "Sn40": [-0.76, 2.09, -4.53], "Sn48": [-0.87, 4.78, -2.24], "Sn42": [-3.46, 2.27, -2.27], "Al114": [-3.31, 3.08, 2.38], "Sn43": [4.6, -0.56, -2.2], "O196": [-1.9, -4.71, 2.16], "O82": [-2.16, 3.54, -3.52], "Sn41": [-3.51, -3.18, -2.37], "Al138": [-4.81, 0.6, 3.13], "O206": [-4.57, -3.31, 2.43], "O94": [-4.76, 0.89, -3.33], "Al104": [-3.5, -4.76, 2.69]}}, "run_times": ["r²SCAN relaxation in our DFT code (221 atoms): 80 s on 16 vCPUs (AMD EPYC).", "r²SCAN single point with a search for lower states in our DFT code (221 atoms): 106 s on 16 vCPUs (AMD EPYC).", "sketches of the reaction's routes from a model of springs: 4 s on 2 vCPUs (AMD EPYC).", "searches for saddles and their ends with a learned potential, and not DFT (223 atoms): 42 s on one shared H100.", "r²SCAN single point in our DFT code, 3 runs (223 atoms): 59 to 97 s each on 16 vCPUs (Intel Xeon).", "r²SCAN relaxation of a reaction's end in our DFT code, 6 runs (223 atoms): 114 to 351 s each on 16 vCPUs (AMD EPYC, Intel Xeon, Intel Xeon 6975P-C).", "search of the reaction's routes with the learned potential PET-MAD (223 atoms): 697 s on 16 vCPUs (AMD EPYC).", "r²SCAN elastic band in our DFT code (223 atoms): 1,822 s on 16 vCPUs (AMD EPYC).", "r²SCAN relaxation of a reaction's end in our DFT code, 2 runs (223 atoms): 11 s each on one H100.", "r²SCAN elastic band in our DFT code (223 atoms): 78 s on one H100.", "r²SCAN single point with a search for lower states in our DFT code, 3 runs (223 atoms): 12 s each on one H100.", "HSE06 relaxation in our DFT code (221 atoms): 338 s on 16 vCPUs (AMD EPYC).", "HSE06 single point with a search for lower states in our DFT code (221 atoms): 36 s on one H200.", "HSE06 relaxation of a reaction's end in our DFT code, 2 runs (223 atoms): 16 to 26 s each on one H100.", "HSE06 elastic band in our DFT code (223 atoms): 223 s on one H100.", "HSE06 single point with a search for lower states in our DFT code, 3 runs (223 atoms): 35 to 38 s each on one H100.", "HISS single point with a search for lower states in our DFT code, 3 runs (223 atoms): 51 to 63 s each on one H100.", "HISS single point with a search for lower states in our DFT code (221 atoms): 60 s on one H200.", "RPBE single point with a search for lower states in our DFT code, 3 runs (223 atoms): 10 to 11 s each on one H100.", "RPBE single point with a search for lower states in our DFT code (221 atoms): 91 s on 16 vCPUs (AMD EPYC).", "r²SCAN displacements of hydrogen in our DFT code, 3 runs (223 atoms): 282 to 615 s each on 16 vCPUs (AMD EPYC 9755, Intel Xeon Platinum 8175M)."]}